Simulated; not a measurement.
{"formula": "LaRu4Sb12", "space_group": "Im-3", "property": "relaxed structure and ground state", "method": {"name": "vdW-DF3-opt2", "program": "VASP 6.6.1", "in_general": "The crystal is relaxed with density functional theory in VASP, a plane-wave PAW code, using vdW-DF3-opt2, a nonlocal van der Waals functional, with spin. DFT starts from a learned potential's guess (PET-MAD or PET-OMat) where that lies near the starting structure, and from the starting structure too where the guess goes far. A few collinear magnetic orders are tried wherever a moment survives, and the relaxation keeps the starting symmetry unless such an order lowers it. All this is at 0 K, for perfectly ordered crystals, without zero-point energy, spin–orbit coupling or a Hubbard U. VASP gives the energies, forces and stresses, and our own optimiser moves the atoms and the cell, with the stress corrected for the finite cutoff."}, "structure": {"cell": {"a": 9.343}, "sites": [["La", "2a", 0, 0, 0], ["Ru", "8c", 0.25, 0.25, 0.25], ["Sb", "24g", 0, 0.1583, 0.3403]], "relaxed_in": "vdW-DF3-opt2", "starting_structure": "a calculated one from the Materials Project", "before_relaxation": {"space_group": "Im-3", "cell": {"a": 9.337}, "sites": [["La", "2a", 0, 0, 0], ["Ru", "8c", 0.25, 0.25, 0.25], ["Sb", "24g", 0, 0.1586, 0.3412]]}}, "values": {"volume_Å3_per_atom": 23.99, "density_g_per_cm3": 8.16, "formation_energy_eV_per_atom": -0.33, "band_gap_eV": 0.0, "magnetic_order": "none"}, "notes_on_the_results": {"notes": ["Relaxed LaRu₄Sb₁₂: space group Im-3, 17 atoms in the primitive cell, 23.99 Å³ per atom, 8.16 g/cm³", "Neighbours: La has 12 Sb at 3.51 Å [distorted icosahedron]. Ru has 6 Sb at 2.63 Å [octahedron, angles 84 to 96°]. Sb has 2 Ru at 2.63 Å (126° apart), 2 Sb at 2.96 and 2.98 Å and 1 La at 3.51 Å.", "Formation energy: −0.330 eV per atom, from double hcp La (space group P6_3/mmc), hcp Ru (space group P6_3/mmc) and rhombohedral Sb (space group R-3m).", "Magnetism: no moments survive from a start with parallel spins.", "Band gap (vdW-DF3-opt2): none, so it is a metal. The density of states at the Fermi level, averaged over about 0.1 eV, is 0.53 per eV per atom."]}, "run_times": {"this_calculation": ["VASP, vdW-DF3-opt2 single point, 2 runs (17 atoms): 87 s (3×3×3 k-mesh, spin-polarised, light settings) and 4.2 min (5×5×5 k-mesh) on 32 vCPUs (AMD EPYC).", "The learned potential PET-OMat, finite-difference Hessian to precondition DFT's relaxation (17 atoms): 10 s on 4 vCPUs (AMD EPYC).", "VASP, vdW-DF3-opt2 relaxation (17 atoms, 4×4×4 k-mesh, 3 steps): 3.7 min on 32 vCPUs (AMD EPYC).", "VASP, vdW-DF3-opt2 single point with band energies (17 atoms, 5×5×5 k-mesh, bands at 23 k-points): 8.4 min on 32 vCPUs (AMD EPYC).", "Together these used 9.5 vCPU-hours."]}}